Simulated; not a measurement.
{"formula": "Zr6TaZn5", "space_group": "Immm", "property": "optical response and colour of a metal", "method": {"name": "r²SCAN", "program": "dft", "known_error": "In our tests on 21 metals, its reflectance near 633 nm missed the measured one by 4 percentage points in the median, but by 19 to 28 in copper, TiN and AuAl₂, and in an earlier test by 38 in VN."}, "notes": ["The spectrum is that of independent particles, without local fields or spin–orbit coupling. The free electrons' damping isn't calculated, but taken as 0.1 eV. The transitions between bands are smeared by 0.1 eV, and their lifetimes, which would smooth peaks and dips, are left out.", "A reflectance is a flat surface's at normal incidence, and the colour is that of its mirror reflection in daylight. They and ε are means over polarisations. The film is free-standing and has that mean ε, and the sunlight is AM1.5G. The sphere is far smaller than the wavelength, and a value for a range is a mean over photon energy.", "The lowest plasmon is taken as the first energy at which ε₁ rises through zero with an ε₂ under 2, or under 5 if that zero is sharp. The strongest peak of energy loss can lie far higher. Over 8 eV ε₁ often grazes zero, so the plasmon can be many eV wide, and another zero could have counted. Its energy hasn't been tested against measurement."], "structure": {"cell": {"a": 4.752, "b": 6.657, "c": 14.248}, "sites": [["Zr", "4g", 0, 0.2524, 0], ["Zr", "8l", 0, 0.2497, 0.3329], ["Ta", "2b", 0, 0.5, 0.5], ["Zn", "2c", 0.5, 0.5, 0], ["Zn", "4i", 0, 0, 0.162], ["Zn", "4j", 0.5, 0, 0.3324]], "relaxed_in": "r²SCAN", "starting_structure": "a calculated one from the Alexandria database"}, "values": {"unscreened_plasma_energy_of_free_electrons_eV": 2.58, "least_unscreened_plasma_energy_over_polarisations_eV": 2.52, "polarisation_of_plasmon_and_onset": "none, as they are those of the mean ε", "lowest_plasmon_eV": 15.69, "interband_onset_eV": null, "reflectance_percent": {"450 nm": 54, "550 nm": 54, "633 nm": 53, "650 nm": 53}, "permittivity_at_633_nm": {"ε1": 5.8, "ε2": 24}, "interband_ε2": {"0.5 eV": 53, "0.75 eV": 27, "1 eV": 29, "1.25 eV": 28, "1.5 eV": 26, "2 eV": 24, "3 eV": 18, "5 eV": 7.3}, "colour_CIELAB": {"L*": 79, "a*": -1, "b*": 0, "C*": 1}, "sunlight_absorbed_by_an_opaque_piece_percent": 44, "daylight_through_a_10_nm_film_percent": 19, "width_of_hyperbolic_range_eV": 0.0, "absorption_of_a_small_sphere_in_water_um2_per_um3": {"400 to 700 nm": 12, "700 to 1350 nm": 4.6}, "mean_interband_ε2_from_800_to_2500_nm": 30}, "ground_state": {"method": "r²SCAN", "program": "dft", "energy_above_hull_meV_per_atom": 48, "magnetic_order": "none"}, "notes_on_the_results": {"notes": ["The free electrons' plasma energy is 2.58 eV (2.6 along a, 2.6 along b and 2.5 along c). The mean ε₁ first rises through zero at 0.75 eV, but with an ε₂ of 29 that is too damped to count as a plasmon. The lowest zero that is sharp, or has little loss, is the plasmon at 15.69 eV.", "Up to 8 eV, the mean ε₂ of the transitions between bands has a local peak of 9.0 at 5.4 eV. It is already over 1 at 0.3 eV, the lowest energy that is looked at, so no onset is given. A clear window, in which it stays under 1 just above the plasmon, is looked for only where the plasmon lies under 5 eV.", "The absorption of a small sphere of it in water has no strong, clear peak between 0.5 and 5 eV, but rises to 61 μm² per μm³ by 5 eV. The sphere's plasmon needs ε₁ near −3.5 and a small ε₂.", "From 5.01 eV to 5.36 eV, ε₁ is negative for one polarisation and positive for another, and that is the widest of several such stretches. But to count as hyperbolic it has to be larger in size than ε₂ in both, and no such range is 0.05 eV wide. Within that stretch it comes nearest at 5.24 eV, where ε is 0.66 + 8.4i along a, −0.66 + 8.5i along b and 0.18 + 8.2i along c."]}, "run_times": {"this_property": ["r²SCAN single point with independent-particle optics (12 atoms, 243 k-points, 175 bands, k·p interpolation between the k-points): 1.7 min on 4 vCPUs (AMD EPYC)."]}}